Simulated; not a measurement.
{"formula": "Rb2KAu3As2", "space_group": "R-3m", "property": "Bader charges", "method": {"name": "r²SCAN+rVV10, with Bader's analysis of the density", "program": "our DFT code", "known_error": "In our tests on over 100 crystals, our DFT code's and VASP's mean charges of an element differed by 0.01 e in the median, and by about 0.3 e at most, in perchlorates, where our DFT code's match a calculation with all the electrons."}, "notes": ["A Bader charge is not an oxidation state: in a salt it's usually smaller, and in an alloy it also counts how the atoms share the space.", "Our own script averages the atoms' charges, and gives any maximum of the density on a bond between two like atoms of a non-metal or metalloid to those atoms.", "The values leave out spin–orbit coupling.", "The remaining notes are on the crystal's structure and ground state.", "The gap in r²SCAN+rVV10 is typically 20 to 30% too narrow, by our tests.", "With spin–orbit coupling a gap in r²SCAN+rVV10 is usually too narrow, so it needn't be nearer the real one than the gap without."], "values": {"mean_charges_e": {"Rb": 0.75, "K": 0.82, "Au": -0.4, "As": -0.56}, "mean_basin_volumes_Å3": {"Rb": 26.6, "K": 25.0, "Au": 28.1, "As": 33.8}}, "structure": {"cell": {"a": 6.237, "c": 20.492}, "sites": [["Rb", "6c", 0, 0, 0.4149], ["K", "3a", 0, 0, 0], ["Au", "9d", 0.5, 0, 0.5], ["As", "6c", 0, 0, 0.2516]], "relaxed_in": "r²SCAN+rVV10", "starting_structure": "a calculated one, made by putting other elements into a structure from the Materials Project or the Crystallography Open Database and relaxing it with the learned potential PET-OMat"}, "ground_state": {"method": "r²SCAN+rVV10", "program": "our DFT code", "energy_above_hull_meV_per_atom": 27, "magnetic_order": "none"}, "run_times": {"this_property": ["Our DFT code, r²SCAN+rVV10 single point with Bader charges (8 atoms, 196 k-points): 22 s on 4 vCPUs (Intel Xeon)."]}}